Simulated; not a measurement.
{"formula": "Mn3O(PO4)3", "space_group": "P2_1/m", "property": "surface energy and work function", "of": {"face": "(1 0 -1)", "termination": "half a plane of O, with P at 0.85 Å, O at 1.68 Å, 2 O at 2.07 Å, Mn at 2.55 Å, half a plane of O at 2.68 Å and P at 2.92 Å beneath it as cut"}, "method": {"name": "r²SCAN on a slab", "program": "dft"}, "notes": ["The cut isn't flat, but goes round some atoms.", "The cut breaks 8.6 Mn–O (1.86 to 1.95 Å) bonds per nm², for the two new faces together.", "The slab is bare and stoichiometric. A learned potential (PET-OMat) chose its cut and starting positions, from which r²SCAN relaxed it.", "The remaining notes are on the crystal's structure and ground state.", "Without a U, r²SCAN can turn an insulating oxide or halide with moments into a metal.", "r²SCAN can give a metal moments that are too large, or that the real one lacks, and can choose the wrong order."], "caution": "Some of these results are doubtful; see the notes after them.", "values": {"surface_energy_J_per_m2": null, "work_function_eV": null}, "structure": {"cell": {"a": 7.274, "b": 6.099, "c": 10.289, "beta": 100.17}, "sites": [["Mn", "2a", 0, 0, 0], ["Mn", "2e", 0.2362, 0.25, 0.5507], ["Mn", "2e", 0.6274, 0.25, 0.8073], ["P", "2e", 0.2704, 0.25, 0.2284], ["P", "2e", 0.3034, 0.25, 0.883], ["P", "2e", 0.7846, 0.25, 0.5284], ["O", "2e", 0.0836, 0.25, 0.1171], ["O", "2e", 0.2092, 0.25, 0.3605], ["O", "2e", 0.3508, 0.25, 0.7407], ["O", "2e", 0.507, 0.25, 0.957], ["O", "2e", 0.655, 0.25, 0.6321], ["O", "2e", 0.8721, 0.25, 0.9037], ["O", "2e", 0.9871, 0.25, 0.5972], ["O", "4f", 0.1955, 0.0436, 0.9084], ["O", "4f", 0.2674, 0.5507, 0.5618], ["O", "4f", 0.3798, 0.0526, 0.1958]], "relaxed_in": "r²SCAN", "starting_structure": "a calculated one from the Materials Project", "slab": {"atoms": 152, "thickness_A": 12.8, "surface_cell": {"a": 6.1, "b": 23.01, "gamma": 90.0}}}, "ground_state": {"method": "r²SCAN", "program": "dft", "energy_above_hull_meV_per_atom": 57, "magnetic_order": "antiferromagnetic", "kind_of_order_is_decided_in_this_method": false}, "notes_on_the_results": {"notes": ["The slab, or the cell that it's set against, may not have kept the crystal's state of spins and orbitals. More than 3.5 Å below the face, neighbouring atoms move 1.5 Å against each other as the slab relaxes, so it may no longer be a piece of this crystal. So its figures are unreliable, and none is given as a value.", "In r²SCAN+U (U = 1.7 eV on Mn) the crystal is a metal. Here it's relaxed and cut without the U, which our slabs keep only for closed shells, or for magnets with a clear gap. The slab's d or f electrons may still have settled in other orbitals than the crystal's, which isn't checked directly.", "The remaining notes are on the crystal's structure and ground state.", "The magnetic order is undecided, since the lowest states are too close to rank with confidence."], "on_the_method": {"known_error": "None applies, since it gives no value."}}, "run_times": {"this_property": ["The learned potential PET-OMat, first guess at the structure, which DFT may not use (76 atoms): 22 s on 4 vCPUs (AMD EPYC).", "The learned potential PET-OMat, screening and relaxations of candidate slabs, 5 runs: from 11 s (at most 96 atoms) to 25 min (at most 192 atoms, 6 faces) on 16 vCPUs, summing to 41 min.", "r²SCAN relaxation in a fixed cell, 4 runs (spin-polarised, cell with vacuum): from 6.7 min (76 atoms, 30 k-points, 8 steps) to 42 min (152 atoms, 12 k-points, 9 steps) on 16 vCPUs (Intel Xeon), summing to 87 min.", "r²SCAN single point, 7 runs (spin-polarised): from 3.0 min (76 atoms, 270 k-points) to 24 min (152 atoms, 27 k-points, cell with vacuum) on 16 vCPUs, summing to 60 min.", "r²SCAN single point with band energies (152 atoms, 27 k-points, bands at 10 k-points, spin-polarised, cell with vacuum): 15 min on 16 vCPUs (Intel Xeon).", "Together these used 54 vCPU-hours.", "These runs were for 4 cuts of its faces together."]}}